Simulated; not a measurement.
{"material": "amorphous SiO₂/largely crystalline HfO₂ with an oxide layer of 75% Pa and 25% In", "family": "dipole layers between amorphous silica and largely crystalline hafnia", "design": {"dopant": "In", "codopant": "Pa", "share": 75}, "added_cations_1e14_per_cm2": {"In": 1.81, "Pa": 5.44}, "method": "Learned potentials made this structure. NEP89 quenched the two films, and PET-MAD relaxed them, and then, with every mass set to 25 u, melted the middle of the stack at 5000 K, held it at 3200 K for 4.5 ps, cooled it to 1400 K in 9 ps and then to 100 K, and relaxed it. r²SCAN at 500 eV (PAW, Γ point, dipole correction) then relaxed it for up to 12 steps, towards 0.12 eV/Å. Atoms tagged 0 stayed where the potentials put them, and those tagged 2 moved as one body. The undoped stacks' and crystalline oxides' values were calculated beforehand in the DFT code, with the same PAW files. A threshold shift is the vacuum step of a blank, which is the same stack with a layer of HfO₂, less this stack's.", "check_against_measurements": "This method missed its check: for six elements, differences between mean shifts were 0.32 V off, where 0.25 was allowed and predicting no change gives 0.44. That supports a large change's direction, and not its size. The other quantities are unchecked. No measured shift was compared for In. No measured shift was compared for Pa.", "limits": "There is no silicon channel, gate metal or fixed charge, and the layer was put at the interface by hand. The potentials have no explicit long-range electrostatics. PET-MAD's energies favour large dipoles more than r²SCAN's do, so it probably exaggerates differences between layers. The slab's free faces can set its gap. The melt's height is fixed by an assumed volume for each oxide, which the added thickness mostly repeats.", "note": "This is one small glass. Its step scatters from glass to glass by 0.6 to 1.2 V, depending on the layer, so only the mean of many is a prediction. A state's shares are as the DFT code divides it among the atoms, and another division would give other shares.", "zero_of_the_shifts": "The blank only adds HfO₂ to HfO₂, which should shift nothing, yet its vacuum step lies 0.26 ± 0.05 V from that of the stack with no layer, for an unknown cause. So the zero of these shifts is unsure by about that much, and those from the blank were mostly more negative than the measured ones. This layer's mean shift is negative from the blank and positive from the stack with no layer, so the calculation doesn't show which way it moves a threshold.", "threshold_shift_of_all_cells_V": {"mean": -0.176, "standard_error": 0.06, "cells": 127, "mean_from_the_stack_with_no_layer": 0.085}, "r2SCAN": {"vacuum_step_hafnia_less_silica_eV": -1.106, "slab_gap_eV": 2.664, "highest_filled_state_shares": {"O": 0.74, "Si": 0.0, "Hf": 0.01, "Pa": 0.25, "In": 0.0}, "lowest_empty_state_shares": {"O": 0.11, "Si": 0.0, "Hf": 0.01, "Pa": 0.88, "In": 0.0}, "threshold_shift_V": -0.245, "largest_force_left_eV_per_angstrom": 0.847, "dopants": {"In": {"effective_coordination_number": 5.41, "oxygen_bond_angstrom": 2.146, "share_of_its_oxygens_on_Si": 0.09, "share_of_its_oxygens_on_Hf": 0.73}, "Pa": {"effective_coordination_number": 4.93, "oxygen_bond_angstrom": 2.146, "share_of_its_oxygens_on_Si": 0.37, "share_of_its_oxygens_on_Hf": 0.44}}, "Si_O_Si_bridges": 42, "oxygens_on_one_Si": 12, "O_O_bonds": 0}, "structure_from_the_learned_potentials": {"cell_angstrom": [10.5, 10.5, 29.0], "elements": "O O O O Si O O Si O Si O Si O O O O O Si Si O O Si Si Si O Si O O O Si O O O Si Si O O O Si O Si O O Si O Si O O Si O O O O O Si O O O O O O Si O Si Si O O O Si O O Si O O Hf O O O O O Hf O Hf Hf O O O Hf Hf O Hf Hf O O Hf Hf O O O O O O O O O Hf O O Hf Hf O O O O O O O Hf O O O Hf Hf Hf O Hf Hf O O O Hf O O O Hf O O O Hf O Hf O Hf O O O O O O O Pa O O Pa O Pa O In Pa In O O O O O O O O Pa Pa", "tags": "11101010110011101010101001111111010100000111000000000001100111001111000111221212221211212222211111112212122121221211212111211122221221122111212211111111111111111111111111", "positions_angstrom": [[0.979, 4.857, 10.727], [7.792, 9.671, 11.959], [6.336, 10.339, 14.06], [5.884, 2.443, 5.297], [0.665, 4.905, 12.342], [0.564, 1.267, 5.212], [4.206, 1.219, 16.63], [8.22, 1.629, 8.097], [8.628, 5.997, 9.244], [4.456, 2.014, 10.434], [4.979, 0.571, 7.062], [3.121, 4.092, 7.48], [1.342, 7.059, 16.322], [3.387, 5.695, 11.207], [7.984, 8.384, 9.54], [8.508, 2.124, 5.057], [2.322, 3.317, 18.286], [9.2, 8.319, 5.674], [2.653, 7.684, 8.219], [8.0, 7.351, 5.068], [5.478, 0.998, 9.637], [5.835, 0.018, 8.315], [7.624, 0.28, 13.152], [1.862, 1.843, 8.574], [3.276, 1.653, 5.428], [4.952, 8.033, 9.838], [8.328, 1.768, 9.674], [3.221, 4.735, 8.94], [5.422, 6.403, 9.814], [2.274, 5.493, 10.025], [7.27, 1.636, 12.293], [1.721, 6.655, 9.06], [7.012, 6.582, 7.345], [4.927, 5.192, 10.918], [3.934, 6.487, 5.966], [3.389, 8.424, 9.458], [9.583, 1.3, 7.294], [5.411, 6.386, 5.272], [4.66, 1.943, 6.246], [0.157, 7.94, 5.025], [6.974, 6.236, 5.744], [9.955, 9.99, 10.523], [3.119, 1.95, 9.537], [8.226, 2.316, 11.185], [1.915, 0.639, 7.482], [9.534, 1.0, 5.69], [1.792, 3.168, 7.612], [2.84, 7.321, 5.107], [8.152, 7.243, 8.305], [7.395, 0.229, 7.909], [2.162, 9.77, 5.221], [4.149, 7.168, 7.408], [7.429, 4.682, 5.425], [3.195, 5.057, 6.192], [1.643, 8.293, 5.604], [3.266, 9.763, 13.205], [5.228, 8.44, 11.356], [9.048, 9.944, 5.423], [7.467, 2.858, 7.339], [4.974, 3.574, 10.554], [3.983, 1.484, 11.917], [2.785, 0.742, 12.755], [4.41, 3.12, 7.336], [1.981, 0.748, 5.837], [0.204, 0.882, 10.892], [0.599, 1.651, 9.539], [5.669, 8.973, 8.704], [9.73, 1.909, 11.747], [7.337, 3.072, 5.731], [9.196, 7.953, 7.277], [1.437, 8.235, 7.201], [8.764, 8.948, 10.881], [8.949, 0.431, 14.106], [0.658, 3.401, 20.243], [2.255, 0.522, 23.547], [0.503, 6.921, 23.972], [9.25, 7.599, 11.636], [2.259, 9.769, 21.963], [1.168, 3.486, 12.946], [5.756, 9.776, 21.96], [9.254, 0.523, 23.545], [5.756, 7.249, 22.16], [9.426, 9.897, 19.86], [5.755, 0.526, 23.544], [9.253, 6.625, 17.654], [5.911, 3.364, 15.008], [5.755, 1.999, 22.154], [2.018, 5.808, 14.992], [7.506, 8.363, 22.443], [7.506, 4.481, 23.916], [5.755, 5.776, 23.548], [0.507, 3.108, 22.445], [4.007, 4.48, 23.92], [2.138, 0.854, 18.154], [0.495, 7.535, 18.011], [0.404, 2.166, 18.643], [8.802, 3.322, 14.846], [4.006, 3.315, 20.298], [2.414, 8.789, 18.095], [5.029, 6.496, 17.077], [0.505, 4.478, 23.917], [9.256, 7.244, 22.151], [0.606, 0.663, 20.099], [7.509, 6.923, 23.97], [0.564, 4.422, 15.515], [7.506, 3.113, 22.443], [2.256, 7.242, 22.157], [7.547, 9.082, 20.193], [4.004, 8.361, 22.447], [7.563, 2.429, 18.392], [7.506, 9.731, 23.918], [0.504, 9.728, 23.914], [7.295, 3.228, 20.25], [2.256, 1.992, 22.156], [5.644, 3.428, 18.187], [3.967, 8.543, 20.272], [4.003, 6.921, 23.975], [5.813, 4.64, 19.858], [9.257, 1.995, 22.156], [7.576, 8.91, 16.497], [3.38, 4.488, 15.525], [2.313, 4.583, 19.853], [4.005, 3.112, 22.445], [7.072, 7.091, 17.506], [5.917, 5.449, 12.168], [2.221, 9.976, 19.806], [2.255, 5.772, 23.549], [5.755, 4.527, 21.962], [4.005, 1.672, 23.971], [4.007, 9.73, 23.92], [3.987, 2.109, 18.536], [7.504, 1.673, 23.969], [9.253, 9.772, 21.96], [9.946, 9.334, 17.957], [5.649, 9.824, 19.87], [9.256, 4.521, 21.959], [0.505, 1.67, 23.975], [6.839, 6.171, 19.225], [3.852, 7.309, 18.507], [3.94, 0.603, 19.928], [9.255, 5.774, 23.543], [0.526, 8.541, 20.197], [0.506, 8.358, 22.442], [2.258, 4.52, 21.964], [5.516, 8.69, 18.205], [8.966, 1.167, 19.056], [0.27, 1.501, 16.451], [0.784, 9.588, 15.461], [4.34, 9.263, 15.689], [1.828, 6.281, 18.906], [8.066, 5.862, 11.329], [6.09, 0.851, 18.631], [3.797, 6.747, 14.328], [6.035, 10.423, 16.369], [1.341, 6.098, 13.147], [4.929, 8.414, 13.513], [9.286, 3.414, 17.929], [9.336, 10.264, 16.147], [2.397, 10.485, 16.053], [9.234, 4.839, 16.409], [9.551, 5.003, 12.544], [7.815, 3.836, 10.965], [1.476, 0.597, 11.814], [7.673, 1.205, 16.611], [4.1, 5.795, 19.792], [2.248, 1.361, 14.201], [7.326, 5.619, 16.188], [6.41, 7.286, 14.103], [5.342, 5.137, 15.066], [10.491, 2.489, 14.429]]}, "structure_after_r2SCAN": {"cell_angstrom": [10.5, 10.5, 29.0], "elements": "O O O O Si O O Si O Si O Si O O O O O Si Si O O Si Si Si O Si O O O Si O O O Si Si O O O Si O Si O O Si O Si O O Si O O O O O Si O O O O O O Si O Si Si O O O Si O O Si O O Hf O O O O O Hf O Hf Hf O O O Hf Hf O Hf Hf O O Hf Hf O O O O O O O O O Hf O O Hf Hf O O O O O O O Hf O O O Hf Hf Hf O Hf Hf O O O Hf O O O Hf O O O Hf O Hf O Hf O O O O O O O Pa O O Pa O Pa O In Pa In O O O O O O O O Pa Pa", "tags": "11101010110011101010101001111111010100000111000000000001100111001111000111221212221211212222211111112212122121221211212111211122221221122111212211111111111111111111111111", "positions_angstrom": [[0.911, 5.115, 10.823], [8.006, 9.67, 11.808], [6.708, 10.193, 13.968], [5.884, 2.443, 5.297], [0.784, 5.102, 12.47], [0.564, 1.267, 5.212], [4.652, 1.029, 16.44], [8.22, 1.629, 8.097], [8.457, 6.049, 9.392], [4.52, 2.021, 10.332], [4.979, 0.571, 7.062], [3.121, 4.092, 7.48], [2.661, 6.762, 16.525], [3.436, 5.6, 11.18], [8.043, 8.478, 9.448], [8.508, 2.124, 5.057], [2.847, 3.26, 18.006], [9.2, 8.319, 5.674], [2.668, 7.72, 8.207], [8.0, 7.351, 5.068], [5.525, 0.95, 9.634], [5.835, 0.018, 8.315], [7.964, 0.217, 13.056], [1.862, 1.843, 8.574], [3.276, 1.653, 5.428], [4.973, 8.036, 9.712], [8.347, 1.879, 9.672], [3.154, 4.728, 8.943], [5.355, 6.411, 9.712], [2.26, 5.526, 10.044], [7.498, 1.599, 12.308], [1.766, 6.72, 9.092], [7.012, 6.582, 7.345], [4.956, 5.15, 10.749], [3.934, 6.487, 5.966], [3.415, 8.513, 9.41], [9.583, 1.3, 7.294], [5.411, 6.386, 5.272], [4.66, 1.943, 6.246], [0.157, 7.94, 5.025], [6.974, 6.236, 5.744], [10.161, 9.973, 10.366], [3.153, 1.899, 9.501], [8.442, 2.329, 11.221], [1.915, 0.639, 7.482], [9.534, 1.0, 5.69], [1.792, 3.168, 7.612], [2.84, 7.321, 5.107], [8.152, 7.243, 8.305], [7.395, 0.229, 7.909], [2.162, 9.77, 5.221], [4.149, 7.168, 7.408], [7.429, 4.682, 5.425], [3.195, 5.057, 6.192], [1.643, 8.293, 5.604], [3.664, 9.737, 13.122], [5.359, 8.499, 11.197], [9.048, 9.944, 5.423], [7.467, 2.858, 7.339], [5.069, 3.556, 10.325], [4.132, 1.552, 11.852], [3.045, 0.642, 12.639], [4.41, 3.12, 7.336], [1.981, 0.748, 5.837], [0.386, 0.821, 10.868], [0.64, 1.713, 9.566], [5.702, 8.942, 8.578], [9.928, 1.804, 11.751], [7.337, 3.072, 5.731], [9.196, 7.953, 7.277], [1.437, 8.235, 7.201], [8.95, 8.959, 10.706], [9.346, 0.271, 13.93], [1.176, 3.279, 19.982], [2.77, 0.411, 23.28], [1.018, 6.81, 23.704], [9.499, 7.624, 11.418], [2.774, 9.658, 21.696], [1.288, 3.597, 12.824], [6.271, 9.665, 21.692], [9.77, 0.412, 23.278], [6.271, 7.138, 21.893], [9.904, 9.78, 19.617], [6.27, 0.415, 23.276], [9.921, 6.57, 17.201], [6.557, 3.198, 14.605], [6.27, 1.888, 21.886], [2.664, 5.588, 14.901], [8.022, 8.252, 22.176], [8.021, 4.369, 23.649], [6.27, 5.664, 23.281], [1.022, 2.997, 22.178], [4.522, 4.369, 23.653], [2.623, 0.798, 17.957], [1.093, 7.486, 17.808], [0.878, 2.035, 18.428], [9.33, 3.205, 14.686], [4.525, 3.223, 20.044], [2.904, 8.794, 17.843], [5.63, 6.397, 16.594], [1.021, 4.367, 23.649], [9.771, 7.133, 21.883], [1.095, 0.545, 19.874], [8.024, 6.812, 23.703], [1.171, 4.267, 15.442], [8.022, 3.002, 22.175], [2.771, 7.13, 21.89], [8.033, 8.925, 19.942], [4.52, 8.25, 22.18], [8.071, 2.285, 18.135], [8.021, 9.62, 23.651], [1.019, 9.617, 23.647], [7.794, 3.105, 19.979], [2.771, 1.88, 21.888], [6.159, 3.264, 17.917], [4.451, 8.393, 19.959], [4.519, 6.81, 23.708], [6.322, 4.503, 19.578], [9.772, 1.883, 21.888], [8.032, 8.745, 16.154], [4.052, 4.218, 15.019], [2.801, 4.499, 19.594], [4.52, 3.001, 22.178], [7.598, 6.938, 17.153], [5.965, 5.266, 11.993], [2.741, 9.894, 19.59], [2.77, 5.661, 23.281], [6.27, 4.416, 21.694], [4.52, 1.56, 23.704], [4.522, 9.619, 23.653], [4.463, 2.025, 18.3], [8.02, 1.562, 23.702], [9.768, 9.661, 21.693], [10.37, 9.184, 17.753], [6.121, 9.628, 19.615], [9.772, 4.41, 21.692], [1.021, 1.559, 23.707], [7.4, 5.962, 18.842], [4.312, 7.161, 17.966], [4.468, 0.489, 19.679], [9.77, 5.663, 23.275], [1.036, 8.456, 19.909], [1.022, 8.247, 22.175], [2.773, 4.409, 21.697], [6.02, 8.525, 17.894], [9.461, 1.057, 18.849], [0.748, 1.229, 16.228], [1.281, 9.191, 15.436], [4.758, 9.131, 15.515], [2.124, 6.222, 18.965], [8.168, 5.973, 11.552], [6.608, 0.66, 18.381], [4.379, 6.654, 14.095], [6.485, 10.284, 16.243], [1.651, 6.176, 13.276], [5.365, 8.334, 13.319], [9.778, 3.272, 17.671], [9.789, 10.021, 15.914], [2.843, 10.294, 15.927], [9.787, 4.724, 16.171], [9.715, 5.371, 12.834], [8.258, 3.905, 11.251], [1.68, 0.482, 11.759], [8.16, 1.014, 16.387], [4.603, 5.628, 19.181], [2.524, 1.272, 14.075], [7.892, 5.501, 15.812], [7.034, 7.131, 13.32], [5.985, 4.942, 14.63], [10.967, 2.313, 14.289]]}, "run_times": ["melt and quench of 2 cells with the learned potential PET-MAD, 64 runs (170 atoms): 4,447 to 6,312 s each on 4 vCPUs (AMD EPYC).", "r²SCAN relaxation, 128 runs (170 atoms): 335 to 3,341 s each on 16 vCPUs (AMD EPYC, Intel Xeon).", "HSE06 single point, 4 runs (170 atoms): 583 to 734 s each on 16 vCPUs (AMD EPYC)."]}